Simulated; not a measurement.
{"formula": "Nd2(C2O4)3·6H2O", "space_group": "P-1", "property": "effective masses", "method": {"name": "r²SCAN+rVV10 without spin–orbit coupling or phonons, as the bare bands' conductivity masses, averaged over each edge's carriers at 300 K", "program": "Our DFT code and BoltzTraP2 26.3.1"}, "notes": ["A carrier's mass is the harmonic mean over directions.", "The distance to the next band is the least at one k-point, among the states within 0.1 eV of the edge.", "A density-of-states mass gives the effective density of states at 300 K, and can lie under the conductivity mass where a band isn't parabolic.", "Real 4f levels, which are left out, can lie within the gap, and then take the place of a band edge.", "Values are capped at 50 mₑ. A heavier mass is only rough, and the interpolation's noise can make it far too light.", "Coordinates of k are in the reciprocal axes of the conventional cell.", "The remaining notes are on the crystal's structure and ground state.", "Nd is calculated as trivalent, with its 4f electrons held in the core, so their moment and levels are left out. Its PAW file is pslibrary's, regenerated with an added f projector that was set by agreement with VASP.", "The gap in r²SCAN+rVV10 is usually too narrow, but the 4f levels that are left out, above all Pr's and Tb's, can really lie inside a wide gap, and make the real one narrower still."], "caution": "Some of these results are doubtful; see the notes after them.", "values": {"electron_mass_mₑ": 14, "electron_masses_by_direction_mₑ": {"along a": 5.5, "at 7° from b": "over 50", "at 2° from the normal to the ab plane": "over 50"}, "electron_density_of_states_mass_mₑ": 12, "effective_density_of_conduction_states_at_300_K_per_cm3": 1e+21, "conduction_bottom_at": "zone-boundary point k = (0, 0.5, −0.5)", "distance_to_the_next_conduction_band_eV": 0.16, "hole_mass_mₑ": 4.3, "hole_masses_by_direction_mₑ": {"along a": 1.5, "at 6° from b": "over 50", "normal to the ab plane": "over 50"}, "hole_density_of_states_mass_mₑ": 8.4, "effective_density_of_valence_states_at_300_K_per_cm3": 6.1e+20, "valence_top_at": "zone-boundary point k = (0.5, 0, 0)", "distance_to_the_next_valence_band_eV": 0.38}, "structure": {"cell": {"a": 5.965, "b": 7.493, "c": 8.815, "alpha": 98, "beta": 99.83, "gamma": 95.86}, "sites": [["Nd", "2i", 0.0082, 0.3133, 0.2929], ["H", "2i", 0.0399, 0.3614, 0.8784], ["H", "2i", 0.2107, 0.6868, 0.2167], ["H", "2i", 0.3567, 0.7418, 1.0107], ["H", "2i", 0.384, 0.9604, 0.2879], ["H", "2i", 0.4161, 0.0928, 0.7971], ["H", "2i", 0.4598, 0.6446, 0.8724], ["C", "2i", 0.0828, 0.0648, 0.9681], ["C", "2i", 0.1214, 0.9809, 0.4867], ["C", "2i", 0.4457, 0.5254, 0.5719], ["O", "2i", 0.0649, 0.6113, 0.2102], ["O", "2i", 0.133, 0.2247, 0.0401], ["O", "2i", 0.152, 0.0012, 0.8481], ["O", "2i", 0.2024, 0.8527, 0.5439], ["O", "2i", 0.2185, 0.0832, 0.4087], ["O", "2i", 0.2308, 0.4889, 0.5545], ["O", "2i", 0.3191, 0.6559, 0.9135], ["O", "2i", 0.4216, 0.4015, 0.3054], ["O", "2i", 0.4223, 0.8725, 0.2058]], "relaxed_in": "r²SCAN+rVV10", "starting_structure": "a measured one from the Crystallography Open Database"}, "ground_state": {"method": "r²SCAN+rVV10", "program": "our DFT code", "energy_above_hull_meV_per_atom": 30, "magnetic_order_without_4f_moments": "none"}, "notes_on_the_results": {"notes": ["Electrons, whose edge lies at the zone-boundary point k = (0, 0.5, −0.5): 5.45 mₑ along a, 56 at 7° from b and 150 at 2° from the normal to the ab plane, with a harmonic mean of 14.4. Their density-of-states mass, with all bands and valleys, is 12.0 mₑ. At the edge's own wavevector, the next band lies 0.33 eV higher. Among the states within 0.1 eV of the edge, that vertical distance falls to about 0.16 eV.", "Holes, whose edge lies at the zone-boundary point k = (0.5, 0, 0): 1.47 mₑ along a, 80 at 6° from b and 1200 normal to the ab plane, with a harmonic mean of 4.32. Their density-of-states mass, with all bands and valleys, is 8.38 mₑ. At the edge's own wavevector, the next band lies 0.56 eV lower. Among the states within 0.1 eV of the edge, that vertical distance falls to about 0.38 eV."], "on_the_method": {"known_error": "We have no test on bands as narrow as its electrons' and holes', whose masses depend strongly on the functional, and whose real carriers often hop as small polarons."}}, "run_times": {"this_property": ["Our DFT code, r²SCAN+rVV10 single point with band energies, 6 runs (38 atoms, 24 k-points): from 7 s (bands at 1 k-point) to 26 s (bands at 320 k-points) on 16 vCPUs (AMD EPYC), summing to 2.0 min.", "BoltzTraP2, band interpolation and Boltzmann transport (38 atoms, 4 bands, 598 irreducible k-points): 7 s on 4 vCPUs (AMD EPYC).", "Together these used 33 vCPU-minutes."]}}